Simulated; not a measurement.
{"formula": "Ti4MnBi2", "space_group": "I4/mcm", "property": "relaxed structure and formation energy", "method": {"name": "r²SCAN", "program": "dft", "known_error": "On magnetic metals in our tests, it missed measured formation enthalpies by 0.08 eV per atom and volumes by 2% on average. Its competing phases and elements may have used one too. Put on one zero, their energies agreed within 0.13 meV per atom in nine of ten, but about one magnetic run in fifty ended in another state."}, "notes": ["A learned potential took the relaxation's first steps, and DFT finished it. No distortion of lower symmetry was looked for, except any that an order of spins or orbitals brings, so the crystal may be unstable against one.", "The hull is built from a list of measured and predicted phases of these elements, in the same method. Most of those were relaxed by a learned potential and then loosely by DFT, which in a few left the potential's cell as it was.", "In our tests the cohesive energies of 22 transition metals missed by 0.4 eV per atom on average, and a compound carries its elements' errors in proportion.", "Without spin–orbit coupling, which lowers free atoms of Tl, Pb, Bi and Po, the cohesive energy is too high.", "The states at the Fermi level are averaged over about 0.1 eV.", "The formation energy is relative to ω-Ti (lower in r²SCAN than its usual form), antiferromagnetic δ-Mn (lower in r²SCAN than its usual form) and rhombohedral Bi.", "Our list of phases has no other structure of this formula, so none was compared.", "r²SCAN can give a metal moments that are too large, or that the real one lacks, and can choose the wrong order."], "structure": {"cell": {"a": 10.556, "c": 5.031}, "sites": [["Ti", "16k", 0.0821, 0.1966, 0], ["Mn", "4a", 0, 0, 0.25], ["Bi", "8h", 0.1409, 0.6409, 0]], "relaxed_in": "r²SCAN", "before_relaxation": {"source": "a calculated one from the Materials Project", "space_group": "I4/mcm", "cell": {"a": 10.567, "c": 5.039}, "sites": [["Ti", "16k", 0.0824, 0.1965, 0], ["Mn", "4a", 0, 0, 0.25], ["Bi", "8h", 0.1406, 0.6406, 0]]}}, "values": {"formation_energy_eV_per_atom": -0.296, "energy_above_hull_meV_per_atom": 0, "cohesive_energy_eV_per_atom": 4.09, "band_gap_eV": 0.0, "states_at_fermi_level_per_eV_per_atom": 0.38, "unenhanced_sommerfeld_coefficient_mJ_per_K2_per_mol_of_atoms": 0.9, "density_g_per_cm3": 7.87, "volume_Å3_per_atom": 20.02, "magnetic_order": "ferrimagnetic", "kind_of_order_is_decided_in_this_method": true, "net_moment_μB_per_formula_unit": 0.97, "formation_energy_with_spin_orbit_eV_per_atom": -0.271, "band_gap_with_spin_orbit_eV": 0.0, "states_at_fermi_level_with_spin_orbit_per_eV_per_atom": 0.42, "dimensions_of_bonding": 3, "is_polar": false, "nearest_neighbours_Å": {"Mn–Mn": 2.52, "Ti–Mn": 2.58, "Ti–Bi": 2.91}, "neighbours": {"Ti": "2 Mn at 2.58 Å (58° apart), 4 Bi (1 at 2.91, 1 at 2.98 and 2 at 3.11 Å) and 7 Ti at 3.04 to 3.30 Å", "Mn": "2 Mn at 2.52 Å and 8 Ti at 2.58 Å", "Bi": "8 Ti (2 at 2.91, 2 at 2.98 and 4 at 3.11 Å)"}, "shortest_distances_of_other_pairs_Å": {"Bi–Bi": 3.9}, "lowest_mixture_of_other_formulas": [{"formula": "Ti2Bi", "space_group": "I4/mmm", "share_of_atoms": 0.571, "formation_energy_eV_per_atom": -0.248, "structure_is_from": "the Materials Project"}, {"formula": "Ti5Bi4", "space_group": "I4/m", "share_of_atoms": 0.214, "formation_energy_eV_per_atom": -0.259, "structure_is_from": "Alexandria"}, {"formula": "TiMn2", "space_group": "Cmcm", "share_of_atoms": 0.214, "formation_energy_eV_per_atom": -0.107, "structure_is_from": "the Materials Project"}], "energy_above_that_mixture_meV_per_atom": -75}, "measured": ["The measured Weiss temperature is −9 ± 3 K, along c, from the magnetic susceptibility, on a single crystal (Pandey et al., arXiv:2001.02006, 2020).", "The measured Sommerfeld coefficient is 57 mJ/K² per mole of formula units, above the magnetic order at 1.9 K, from 10 to 18 K, from the heat capacity, on a single crystal (Pandey et al., arXiv:2001.02006, 2020).", "Measured: Sommerfeld coefficient 8.14 mJ/(K² mol of atoms) (above the magnetic order at 1.9 K, from 10 to 18 K, from the heat capacity, on a single crystal)."], "notes_on_the_results": {"notes": ["The values with spin–orbit coupling rest on a further run, with no atom moved and the spins started along c. All the others leave it out. In our tests on four compounds of Pb, formation energies lay 0.12 eV per atom below measured enthalpies on average without the coupling, and 0.03 below with it. The coupling's change in the states at the Fermi level is only rough, above all near a band's edge, since its tetrahedra aren't corrected for the bands' curvature.", "The relaxed crystal is itself among the listed phases, one from the Materials Project, and the Materials Project or the COD lists a sample in its space group."]}, "run_times": {"relaxation_and_ground_state": ["r²SCAN single point, 4 runs (14 atoms, spin-polarised): from 85 s (160 k-points, light settings) to 3.1 min (45 k-points) on 4 vCPUs (AMD EPYC), summing to 7.4 min.", "r²SCAN single point, 3 runs (spin-polarised, light settings): from 24 s to 32 s (both of those: 28 atoms, 80 k-points) on 16 vCPUs (AMD EPYC), summing to 87 s.", "r²SCAN relaxation, 3 runs (spin-polarised): from 29 s (14 atoms, 160 k-points, 6 steps) to 92 s (56 atoms, 40 k-points, 4 steps) on 16 vCPUs, summing to 2.8 min.", "r²SCAN single point, 4 runs (14 atoms, light settings): from 14 s (160 k-points) to 78 s (160 k-points, spin-polarised) on 4 vCPUs (AMD EPYC), summing to 2.6 min.", "r²SCAN single point, 10 runs (spin-polarised): from 14 s (28 atoms, 80 k-points, light settings) to 1.9 min (56 atoms, 80 k-points) on 16 vCPUs (AMD EPYC), summing to 7.8 min.", "r²SCAN single point with band energies, 3 runs (14 atoms, 320 k-points, spin-polarised): from 22 s (bands at 14 k-points) to 36 s (bands at 129 k-points) on 16 vCPUs (AMD EPYC), summing to 80 s.", "r²SCAN single point with density of states (14 atoms, 81 k-points, 648-point k-mesh for the density of states, spin-polarised): 19 s on 16 vCPUs (AMD EPYC).", "r²SCAN+SOC single point with density of states (14 atoms, 81 k-points, 648-point k-mesh for the density of states): 3.6 min on 16 vCPUs (AMD EPYC).", "Together these used 5.3 vCPU-hours."]}}